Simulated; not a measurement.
{"formula": "Cs4FeSbCl12", "space_group": "P4/mmm", "property": "orbital make-up of the electronic states", "method": {"name": "r²SCAN+U+rVV10 (U = 2.5 eV on Fe), with Löwdin's projections of the states", "program": "our DFT code", "known_error": "In our tests on eleven compounds of Cr to Ni, VASP's U, which acts on other orbitals than our DFT code's, gave the d states 1 to 9 points more of the valence edge, in one made the lowest empty state another band's, and moved the d states' centre up by up to 0.4 eV and the anion's p down by up to 0.6 in the five where those were compared, while another choice of orbitals often changes a share by 10 to 60% of itself."}, "notes": ["Our DFT code projects the states on free atoms' orbitals, made orthogonal by Löwdin's method, and our own script averages over energy, so counts and shares are approximate.", "A shell's centre is the mean energy of the middle 80% of its filled states, over all its element's atoms, and its marks are the means around their 10% and 90% points. Its count includes its share of the bonds, so a formally empty shell has one too.", "Energies are from the valence-band top, and states are counted down to −12 eV, or −17 for Cs 5p, Sb 5s, Sb 5p and Cl 3p. A shell may have gaps between its marks, so its centre is a mean and needn't be a level. Weight in a distant band can pull a mark far out, and the centre too.", "The U lowers the filled states of the shell that it acts on and raises the empty ones, so these figures depend on its size.", "The shares of the highest filled and the lowest empty state are means over any states that are degenerate with them. Those within 0.3 eV can differ, since a flatter band nearby can outweigh that state.", "The rest of the states lies in shells that aren't named, such as most elements' outer s, or in no orbital, as between the atoms. Most metals' empty p shells aren't projected on, so their neighbours' counts and shares take in part of that weight.", "The empty d shell of Cs isn't projected on, so the other atoms' shares take in part of that weight.", "These states are calculated without spin–orbit coupling, which would split Cs 5p and Sb 5p.", "The remaining notes are on the crystal's structure and ground state.", "In our tests on five chlorides and bromides, the gap in r²SCAN with a U was up to 1.5 eV too narrow.", "r²SCAN+U+rVV10 can choose the wrong magnetic order, or give one to a crystal that really has none."], "structure": {"cell": {"a": 7.241, "c": 10.153}, "sites": [["Cs", "4i", 0, 0.5, 0.2287], ["Fe", "1a", 0, 0, 0], ["Sb", "1d", 0.5, 0.5, 0.5], ["Cl", "2g", 0, 0, 0.2389], ["Cl", "2h", 0.5, 0.5, 0.2643], ["Cl", "4j", 0.235, 0.235, 0], ["Cl", "4k", 0.2659, 0.2659, 0.5]], "relaxed_in": "r²SCAN+U+rVV10 (U = 2.5 eV on Fe)", "starting_structure": "a calculated one from the Materials Project"}, "values": {"filled_shells": {"Cs 5p": {"electrons_per_atom": 6.0, "centre_eV": -6.32, "lower_mark_eV": -6.5, "upper_mark_eV": -5.7}, "Fe 3d": {"electrons_per_atom": 5.8, "centre_eV": -5.57, "lower_mark_eV": -6.3, "upper_mark_eV": -1.8}, "Sb 5s": {"electrons_per_atom": 1.3, "centre_eV": -11.35, "lower_mark_eV": -16.8, "upper_mark_eV": -9.3}, "Sb 5p": {"electrons_per_atom": 2.2, "centre_eV": null, "lower_mark_eV": null, "upper_mark_eV": -5.2}, "Cl 3p": {"electrons_per_atom": 5.5, "centre_eV": -1.99, "lower_mark_eV": -4.3, "upper_mark_eV": -0.4}}, "shares_within_0.3_eV_of_the_valence_band_top_percent": {"Cl 3p": 95, "Fe 3d": 4, "the rest": 1}, "shares_within_0.3_eV_of_the_conduction_band_bottom_percent": {"Cl 3p": 63, "Sb 5s": 33, "the rest": 4}, "shares_of_the_highest_filled_state_percent": {"Cl 3p": 93, "Fe 3d": 6, "the rest": 1}, "shares_of_the_lowest_empty_state_percent": {"Cl 3p": 61, "Sb 5s": 32, "the rest": 7}}, "ground_state": {"method": "r²SCAN+U+rVV10", "program": "our DFT code", "energy_above_hull_meV_per_atom": 0, "magnetic_order": "antiferromagnetic"}, "notes_on_the_results": {"notes": ["Part of Sb 5p lies far down, among the s bands, which pull its lower mark down to −15.6 eV, and can pull its centre too, which comes out at −8.34 eV, so neither is given as a value.", "The highest energy at which Cs 5p holds most of the states is −6.14 eV, and the next band begins 0.10 eV above that."]}, "run_times": {"this_property": ["Our DFT code, r²SCAN+U+rVV10 single point with density of states (36 atoms, 4×4×4 k-mesh, 6×6×6 k-mesh for the density of states, spin-polarised): 3.3 min on 16 vCPUs (Intel Xeon)."]}}